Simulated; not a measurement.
{"formula": "HgCl2", "space_group": "Pnma", "property": "an insulator's optical gap, which is its quasiparticle gap less the exciton's binding", "method": {"name": "G₀W₀ with the Bethe–Salpeter equation, starting from the crystal as relaxed in r²SCAN+rVV10", "program": "dft", "as_run": ["Optical gap by G₀W₀ and the Bethe–Salpeter equation, in the DFT code, from r²SCAN's states on its structure from r²SCAN+rVV10. Spin–orbit coupling, phonons and the ions' screening are left out."], "by_quantity": ["optical gap: G₀W₀ and the Bethe–Salpeter equation, for the lowest exciton, which may be dark or indirect"], "in_general": "The lowest singlet exciton's binding energy is taken off G₀W₀'s gap from r²SCAN, which copper can make 1 eV too low. Spin–orbit coupling, phonons and the ions' screening are left out. The result missed 45 measured optical gaps above 3 eV by 0.4 eV on average, against HSE06's 0.8. It was 0.3 eV too high in d⁰ and f⁰ oxides under 5 eV, probably partly because our basis is incomplete, and averaged 0.3 too low above 5 eV. The DFT code calculates the quasiparticle levels and solves the equation. Our own scripts extrapolate both in k-points and basis, subtract the binding from the gap, and use the Wannier–Mott formula for an exciton that is too wide.", "caveats": ["No parameter was fitted to measurement, but r²SCAN is G₀W₀'s usual start here because it came nearest to measured gaps in tests, which may have included this crystal."]}, "notes": ["Optical gap by G₀W₀ and the Bethe–Salpeter equation, in the DFT code, from r²SCAN's states on its structure from r²SCAN+rVV10. Spin–orbit coupling, phonons and the ions' screening are left out."], "structure": {"cell": {"a": 12.642, "b": 5.863, "c": 4.269}, "sites": [["Hg", "4c", 0.1249, 0.25, 0.0462], ["Cl", "4c", 0.2676, 0.25, 0.3831], ["Cl", "4c", 0.4833, 0.25, 0.7941]], "relaxed_in": "r²SCAN+rVV10", "starting_structure": "a measured one from the Crystallography Open Database"}, "values": {"optical_gap_by_G₀W₀_and_the_Bethe–Salpeter_equation_in_eV": 4.61, "energy_of_the_lowest_direct_exciton_by_G₀W₀_and_the_Bethe–Salpeter_equation_in_eV": 4.61, "excess_of_the_least_direct_gap_over_the_band_gap_by_G₀W₀_before_the_exciton_in_eV": 0, "binding_energy_of_the_exciton_that_the_optical_gap_counts_in_eV": 0.56, "band_gap_by_G₀W₀_before_the_exciton_in_eV": 5.17, "is_found_to_have_a_dark_or_weak_lowest_exciton_with_no_bright_line_within_0.4_eV_(counted_as_no_if_its_brightness_isn't_calculated)": false}, "notes_on_the_results": {"notes": ["Band gap by G₀W₀: 5.17 eV, direct, at Γ.", "On r²SCAN's bands, all moved by one shift, the equation binds the lowest singlet exciton by 0.62 eV below the least direct gap, with an electronic permittivity of 3.37 in the random-phase approximation, after numerical corrections to the 0.61 and 0.59 eV that meshes of 48 and 144 k-points give. On G₀W₀'s own levels, by a run on a coarse mesh, that becomes 0.56 eV.", "The lowest singlet is dark, with an oscillator strength of only about 0.0002 per nm³. It sets the optical gap all the same, since it can still absorb a little, by itself or with a phonon. The first bright line lies about 332 meV above it.", "Optical gap: 4.61 eV, with a numerical error of about 0.06 eV."], "on_the_method": {"uncertainty_of_the_calculation": {"optical gap": "0.06 eV"}}}, "run_times": {"this_calculation": ["G₀W₀@r²SCAN quasiparticle energies with their ground state, 3 runs (12 atoms): from 2.3 min (4 k-points, 787 bands, 100 eV screening cutoff) to 7.2 min (8 k-points, 787 bands, 100 eV screening cutoff) on 4 vCPUs, summing to 14 min.", "G₀W₀@r²SCAN quasiparticle energies with their ground state, 2 runs (12 atoms): 2.6 min (18 k-points, 787 bands, 100 eV screening cutoff) and 3.2 min (4 k-points, 1,591 bands, 165 eV screening cutoff) on 16 vCPUs (AMD EPYC).", "G₀W₀@r²SCAN quasiparticle energies with their ground state (12 atoms, 4 k-points, 3,081 bands, 260 eV screening cutoff): 10 min on 60 vCPUs (AMD EPYC).", "r²SCAN+rVV10 single point with band energies (12 atoms, 32 k-points, bands at 8 k-points): 15 s on 4 vCPUs (Intel Xeon).", "r²SCAN single point, 2 runs (12 atoms): 5 s (32 k-points) and 15 s (150 k-points) on 4 vCPUs.", "r²SCAN single point with band energies, 2 runs (12 atoms): 7 s (32 k-points, bands at 72 k-points) and 16 s (150 k-points, bands at 53 k-points) on 16 vCPUs.", "r²SCAN single point with band energies, 2 runs (12 atoms): 10 s (32 k-points, bands at 4 k-points) and 24 s (150 k-points, bands at 15 k-points) on 4 vCPUs (Intel Xeon).", "r²SCAN DFPT permittivity and Born charges with their ground state (12 atoms, 40 k-points, 320-point k-mesh for the field's response in a reduced basis): 2.8 min on 16 vCPUs (Intel Xeon).", "BSE@r²SCAN singlet and triplet excitons with their ground state and RPA screening, 4 runs (12 atoms, 20 valence and 4 conduction bands, 254 empty bands in the screening, 50 eV screening cutoff): from 57 s (40 k-points) to 14 min (144 k-points) on 16 vCPUs, summing to 22 min.", "BSE@r²SCAN singlet and triplet excitons with their ground state and RPA screening (12 atoms, 40 k-points, 44 valence and 25 conduction bands, 829 empty bands in the screening, 110 eV screening cutoff): 4.3 min on 32 vCPUs (AMD EPYC).", "BSE@G₀W₀@r²SCAN singlet exciton with its quasiparticle energies and ground state (12 atoms, 48 k-points, 20 valence and 4 conduction bands, 719 empty bands in the screening, 100 eV screening cutoff): 35 min on 16 vCPUs (Intel Xeon).", "r²SCAN+SOC single point with band energies (12 atoms, 32 k-points, with a search for the band edges over many further k-points): 96 s on 16 vCPUs (AMD EPYC).", "Together these used 31 vCPU-hours."]}}